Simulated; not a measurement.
{"formula": "Tl4SrZn3F12", "space_group": "Im-3m", "property": "refractive index and optical absorption", "method": {"name": "r²SCAN by independent particles, moved to HSE06's gap, without excitons, local fields, phonons or spin–orbit coupling", "program": "dft", "known_error": "In our tests on 54 crystals with direct gaps over 1.2 eV, it missed the refractive index measured below the gap by 3% on average, while Abbe numbers were about a quarter too high, and absorption near the edge was often only half the measured."}, "notes": ["The onsets share the error of HSE06's gap. In our tests on ten halides of Tl or Pb, HSE06 without spin–orbit coupling missed the measured gap by 0.3 eV on average, either way.", "In our tests on five halides of Tl or Pb, HSE06's gap with the coupling was 0.4 to 1.0 eV narrower than the measured one.", "The remaining notes are on the crystal's structure and ground state.", "Without spin–orbit coupling, the gap in r²SCAN of a halide of Tl or Pb is typically about 10% too narrow.", "With spin–orbit coupling a gap in r²SCAN is usually too narrow, so it needn't be nearer the real one than the gap without."], "caution": "Some of these results are doubtful; see the notes after them.", "structure": {"cell": {"a": 8.525}, "sites": [["Tl", "8c", 0.25, 0.25, 0.25], ["Sr", "2a", 0, 0, 0], ["Zn", "6b", 0, 0.5, 0.5], ["F", "12d", 0.25, 0, 0.5], ["F", "12e", 0.2731, 0, 0]], "relaxed_in": "r²SCAN", "starting_structure": "a calculated one from the Alexandria database"}, "values": {"refractive_index_at_long_wavelengths": 1.77, "electronic_permittivity": 3.13, "refractive_index_at_589_nm": 1.8, "abbe_number": 35, "onset_of_direct_absorption_at_1_per_μm_eV": 5.38, "onset_above_band_gap_eV": 0.11, "onset_of_direct_absorption_at_10_per_μm_eV": 5.59, "direct_absorption_at_589_nm_per_μm": 0, "efficiency_of_an_ideal_solar_cell_0.5_μm_thick_by_direct_absorption_percent": 0.0}, "ground_state": {"method": "r²SCAN", "program": "dft", "energy_above_hull_meV_per_atom": 38, "magnetic_order": "none"}, "notes_on_the_results": {"notes": ["Every transition is moved up by 0.76 eV, which makes the least direct gap 5.36 eV, as in HSE06. The band gap in HSE06 is 5.27 eV, and without phonons nothing is absorbed between the two. The calculated cell is nearly 4 copies of a smaller one, whose bands it folds together, so the least direct gap here may be an indirect gap of that smaller cell.", "The transition across r²SCAN's least direct gap, at H in this cell's folded zone, is allowed: its Kane energy 2|p|²/m is 2.68 eV, as a mean over polarisations. That is summed over the 3 transitions within about 0.03 eV of the lowest.", "Up to 12 eV, the mean ε₂, smoothed by 0.1 eV, has peaks of 3.7 at 7.0 eV, 4.2 at 8.1 eV, 4.2 at 9.2 eV and 2.1 at 10.7 eV.", "Spin–orbit coupling, which is left out, narrows the band gap by 0.19 eV, and may move the onsets by as much."]}, "run_times": {"this_property": ["HSE06 single point with band energies (20 atoms, 3×3×3 k-mesh, bands at 3 k-points): 19 s on 16 vCPUs (Intel Xeon).", "r²SCAN single point with independent-particle optics (20 atoms, 4×4×4 k-mesh, 161 bands, k·p interpolation between the k-points): 93 s on 4 vCPUs (Intel Xeon).", "r²SCAN single point with independent-particle optics (20 atoms, 4×4×4 k-mesh, 1 k-point for the optics, 45 empty bands): 14 s on 4 vCPUs (Intel Xeon).", "Together these used 12 vCPU-minutes."]}}